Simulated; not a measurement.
{"formula": "BiInTe2", "space_group": "R3m", "property": "point defect", "of": {"defect": "Pm on Bi's site"}, "method": {"name": "r²SCAN+rVV10 supercell at one k-point, searched from several starting structures in PBEsol, corrected for its size, and set against HSE06's band edges, with the 4f electrons of Pm held in the core, as many as Pm³⁺ has", "program": "VASP 6.6.1, with our DFT code for the band edges and the permittivity, and pydefect 0.10.1 for the correction", "known_error": "This sort of defect wasn't checked systematically, but donors' levels deeper than 0.1 eV were 0.4 eV from measured ones on average, and anion vacancies' 0.6 eV; any level at which the 4f shell of Pm gains or loses an electron is missing, and so is any charge that needs one; formation energies were 0.5 eV off for Schottky and Frenkel pairs, nearly all in halides, and a like calculation of neutral oxygen vacancies was 0.8 eV off; those tests had no host whose gap r²SCAN closes."}, "notes": ["The 4f electrons of Pm are held in the core, so any band edge, level or trapping that they would bring is left out.", "An electron that might trap itself beside it wasn't sought. Only the nearest neighbours are listed, so longer bonds may be left out."], "caution": "Some of these results are doubtful; see the notes after them.", "values": {"host_band_gap_eV": 0.15, "stable_charges": [0], "transition_levels": [], "formation_energy_with_fermi_level_at_valence_band_top_eV": {"0": 0.05}, "formation_energy_with_fermi_level_in_mid_gap_eV": 0.05, "growth_for_these_energies": {"favours_the_defect": "most", "chemical_potentials_from_elements_at_0_K_eV": {"Pm": -3.7, "Bi": -0.04}, "in_equilibrium_with": ["the phases into which the crystal would decompose, in its place", "solid Bi₂Te₃ from the Materials Project", "solid Pm₂Te₃ (structure by analogy)"]}}, "structure": {"cell": {"a": 4.412, "c": 24.324}, "sites": [["Bi", "3a", 0, 0, 0], ["In", "3a", 0, 0, 0.1724], ["Te", "3a", 0, 0, 0.4075], ["Te", "3a", 0, 0, 0.5879]], "relaxed_in": "r²SCAN+rVV10", "starting_structure": "a calculated one from the Alexandria database"}, "ground_state": {"method": "r²SCAN+rVV10", "program": "our DFT code", "energy_above_hull_meV_per_atom": 90, "magnetic_order": "none"}, "notes_on_the_results": {"notes": ["The perfect crystal gains by a distortion that a defect or a carrier set off in another calculation, so it is probably unstable at 0 K, and these numbers are for the undistorted form.", "Charges from +2 to −2 were calculated, in a supercell of 48 atoms whose images lie 12.3 Å apart. There, at one mean-value k-point, away from Γ, VASP relaxed 15 defect structures with PBEsol, and then, with r²SCAN+rVV10, the best at each charge that the defect held. A relaxation stops, often at its first step in the second functional, once it is predicted to gain under 4 meV more in the first or 8 meV in the second, and that gain is counted. One that runs out of steps may have up to 50 meV left. The size correction (after Kumagai and Oba) uses a static permittivity of 74 to 154 by axis, from our DFT code's perturbation theory with r²SCAN. That functional gives this crystal next to no gap, so the permittivity is a rough one, from a coarse k-mesh that avoids the points of high symmetry.", "Aligned by the mean electrostatic potential, HSE06's valence-band top lies 0.08 eV below r²SCAN+rVV10's, and its conduction-band bottom 0.10 eV above r²SCAN+rVV10's, whose bands overlap by 0.03 eV with the supercell's settings. Since its bands meet or nearly do, r²SCAN+rVV10's edges needn't be the same states as HSE06's, so whatever rests on them is rough. Spin–orbit coupling is left out, and may narrow that gap by up to about 1 eV. Unless it is said below, a deep level stays put while those edges move, so its depth changes by that edge's shift.", "The defect is neutral at every Fermi level, with no level in the gap.", "At a charge of 0, it has 6 Te at 3.14 to 3.21 Å, where Bi had 6 Te at 3.12 to 3.19 Å.", "These energies put the crystal 90 meV per atom above its competing phases of other formulas, so it is taken as level with them, which narrows the chemical potentials' range or fixes them.", "No growth is in equilibrium with so unstable a crystal. Its own atoms' chemical potentials are on average 0.09 eV higher than those that are used, and one element's may be many times that, which would shift the formation energies, but not the levels.", "The remaining notes are on the crystal's structure and ground state.", "Another structure of this formula, one built by analogy with a form of TlBiTe₂, in space group R-3m, lies 45 meV per atom below the crystal.", "The ground state's bands, in r²SCAN+rVV10, touch or overlap only slightly, and that functional can close a real gap."]}, "run_times": {"this_property": ["Our DFT code, r²SCAN single point, 2 runs (4 atoms): 5 s (75 k-points) and 28 s (1,728 k-points) on 4 vCPUs (AMD EPYC).", "Our DFT code, r²SCAN single point with band energies, 3 runs (4 atoms): from 10 s (392 k-points, bands at 11 k-points) to 20 s (392 k-points, bands at 181 k-points) on 4 vCPUs, summing to 42 s.", "Our DFT code, r²SCAN single point with band energies (4 atoms, 392 k-points, bands at 612 k-points): 17 s on 16 vCPUs (AMD EPYC).", "Our DFT code, HSE06 single point with band energies, 3 runs (4 atoms, 108 k-points): from 23 s (bands at 3 k-points) to 55 s (bands at 6 k-points) on 16 vCPUs (Intel Xeon), summing to 1.9 min.", "Our DFT code, r²SCAN DFPT permittivity and Born charges with their ground state (4 atoms, 64 k-points): 2.5 min on 4 vCPUs (Intel Xeon).", "Our DFT code, r²SCAN DFPT Γ-point phonons with their ground state (4 atoms, 64 k-points): 5.5 min on 4 vCPUs (Intel Xeon).", "pydefect, finite-size charge corrections, 12 runs: 2 to 4 s each on 4 vCPUs (Intel Xeon), summing to 31 s.", "Its runs, timed or not, include those on the perfect crystal, and any on an element, but not those behind its hull of competing phases."]}}